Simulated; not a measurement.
{"film": "amorphous In–Ti oxide (In:Ti = 5:1)", "defect": "an oxygen vacancy", "series": "Oxygen vacancies in amorphous In–Ti oxide (In:Ti = 5:1), from site to site", "method": "Plane-wave PAW DFT in our DFT code, at the one k-point (¼, ¼, ¼) and at the film's own fixed lattice. r²SCAN found the structures, with the middle of a smooth cutoff at 330 eV in the searches and then at 540 eV. HSE06, DD-PBE0 and HISS are single points at those structures, at 510 eV. DD-PBE0 has 1/ε∞ = 0.24 of exact exchange, by the film's calculated ε∞, and HISS is a double range-separated hybrid. An even number of electrons was relaxed without spin, and then tested for a lower magnetic state in r²SCAN, but in the hybrids' single points only at saddles with a narrow gap, and where Ti has about a fifth or more of r²SCAN's highest filled level. \"HSE06, relaxed\" is no single point, but has each structure converged again in HSE06. At each charge DFT relaxed starting structures about the site, and for a full shell that stayed there a learned potential proposed more. The lowest form at the site was taken, which needn't be the lowest in the cell. Where hops were searched, it then settled, step by step, into any lower minimum that it reaches with its electrons kept, either over less than 0.2 eV or, if that minimum is no hop away, by a way no higher than its lowest hop. Values are for the settled form unless they say otherwise. No search was made for single electrons on one or two Ti ions, which r²SCAN may not hold. A vacancy lies at that O site of the perfect film which is left over when all O are matched to those by the least movement, so it can move while trapped electrons stay on some of the same metals. An ionised one often settles at another site, and its main level then includes that move. Annealing, which wasn't done, would let an ionised one find lower sites and the glass close up further about it, and so raise its levels. Where no other start held two electrons, some moved metals or an O by 1 to 3 Å to make room for them, and how fast such a form arises is unknown. A formation energy has the Fermi level at the conduction edge, counts O from ½O₂ and H from ½H₂ at rest, and has Kumagai and Oba's correction for a charge's images. A level (q/q′) is the Fermi level at which those charges tie. Levels are counted from the same method's conduction edge in the perfect cell, with its atoms at rest, so a negative one is in the gap and a positive one in the band. That edge is at Γ, from a 2×2×2 mesh. Electrons that spread over more than a quarter of the atoms are the band's, and give no value. Atoms' shares and charges, lengths and harmonic wavenumbers are r²SCAN's. A free energy adds the ideal gas and three modes for each atom that comes or goes, and no other change in the film's vibrations or edges. To see whether the glass itself had relaxed, each full shell's form was undone, with any missing O put back in the best of up to 25 holes. A form one hop away wasn't, and may include such a gain. It's the end of one of the lowest few hops, and others may end lower. A metal counts as bonded to O and to H within 2.65 and 2.45 Å for In and 2.55 and 2.3 Å for Ti. A bond to O is broken or made if it passes that by 0.15 Å on both sides. Coordinates are in Å from the O, the vacant site, the H or the middle of two H.", "film's_making": "The film is modelled by 6 cubic and periodic cells of 155 atoms, with no surface and no hydrogen of their own. They're fully oxidised (In at +3, Ti at +4), so no cation dopes them, and they have no carriers. A learned potential cooled each from a melt, at 30 K/ps from 1,900 to 700 K, at no pressure. Its cations began mixed at random, and cells so small can't show whether they would separate. 1 more of this film's cells was dropped for beginning to crystallise. r²SCAN relaxed the cells to zero pressure, though a cube keeps a shear stress, mostly of 1 to 2 GPa, and aged them: it put a vacancy (neutral, and +2) or a proton at each O, or a hydride beside each metal atom, relaxed, undid that and relaxed again, and kept forms that were over 0.04 eV lower with no O–O or metal–metal bond. A wider search can still find lower ones. A sputtered or ALD film isn't made so, and its structure may differ.", "known_errors": "A random sample of defects was repeated, across some tens of amorphous oxides of In or Sn with various other cations. At the same structures, 34 r²SCAN levels differed in VASP by 0.03 eV, and 70 formation energies by 0.05 (root mean squares; 2 and 4% of the gap). From each method's conduction edge, 136 levels lay on average 0.53 eV higher in r²SCAN than in the RPA with G₀W₀'s edge, and 0.38 higher in HSE06 (20 and 14% of G₀W₀'s gap). DD-PBE0's and HISS's differed from the RPA's by 2 and 4% of it (root mean squares), though their gaps are 19 and 23% wider. None of those was a one-electron level, or that of a hydroxyl's own search. The following tests are of the same methods in amorphous In–Ga–Zn oxides, and not in this film. At 34 sites r²SCAN's search was repeated with twice the effort and another seed. Of their 60 forms, 49 kept their energy within 0.05 eV. Seven came out lower, by up to 0.4 eV (about 30% of r²SCAN's gap), and four higher, by up to 0.75. Forms in five compositions were relaxed again in cells eight times as large, in r²SCAN at the lower cutoff and with no new search. Some bare vacancies then gave their electrons to the band, and fell by 0.4 to 1.5 eV (30% of r²SCAN's gap or more), so the small cell can hold forms that a film wouldn't. They were all three neutral ones whose filled level lay within 0.3 eV of the conduction edge, three of 13 from there to 0.7, and seven of nine at +1 within 0.6, but none of 13 deeper forms. With electrons kept at the defect, 39 levels moved by 0.05 eV (root mean square; 4% of that gap), and 81 formation energies by 0.06, but 20 others, in which more than five atoms move over 0.5 Å, by 0.18 (15%). Where the ionised vacancy barely stays at its site, how far it settles depends on the search. ", "lab_check": "Nothing that this method gives for defects in this film has been checked against measurements. Against six measured amorphous oxides with Sn or Mg, HSE06's gaps were on average 31% too narrow, and HISS's and DD-PBE0's 12 and 15% off (root mean squares). What follows is of the same method in oxides of In, Ga and Zn alone. We found no measured thermodynamic level or formation energy of this defect in an amorphous film, so those and their trends with composition are unchecked. In crystalline ZnO, each method makes the vacancy deep, with no stable +1 charge, as is observed. Its filled level's depth there was 32% (1.0 eV) less than its absorption peak's energy in HSE06, which misses our bar of 0.8 eV, and 9 to 11% less in DD-PBE0 and HISS. With no bar set, 53 neutral vacancies' filled levels in amorphous InGaZnO₄ were compared with the mean optical depths of states in two sorts of transistor, which were put down to vacancies only by comparison with DFT. On average HSE06's were 17 and 31% too shallow, DD-PBE0's 36 and 13% too deep, and HISS's within 15%. HSE06's gap of amorphous InGaZnO₄ is 21% under measured ones, and DD-PBE0's and HISS's are 8 to 9% over.", "cell": {"atoms": "In50 Ti10 O95", "side_Å": 12.6, "film's_density_g/cm³": 6.37}, "site": "cell 4, site 81 (In3Ti), an O that was chosen at random, apart from its cell's others", "that_O_in_the_perfect_film": {"its_metals_(and_how_many_O_each_has)": "Ti at 1.95 Å (6 O), In at 2.22 Å (6 O), In at 2.37 Å (7 O), In at 2.44 Å (5 O)", "Bader_charge_e": -1.31, "electron's_potential_energy_over_the_mean_at_O_eV": -0.02, "atoms_within_3.5_Å_xyz": "O 0.00 0.00 0.00; Ti 1.78 -0.66 0.47; In 0.14 2.20 0.18; In -0.95 -0.32 2.15; In -1.69 -1.36 -1.12; O 1.17 -0.64 2.33; O -2.17 -1.43 0.83; O 2.33 -0.23 -1.45; In 0.62 0.18 -2.76; O 2.17 1.85 0.58; O -0.15 2.01 -2.10; O -0.67 1.89 2.16; O -0.04 -1.79 -2.35; O 1.88 -2.45 0.10; O -2.02 2.72 0.08"}, "cell's_gap_eV": {"r²SCAN": 1.74, "HSE06": 2.7, "DD-PBE0": 3.32, "HISS": 3.63, "HSE06, relaxed": 2.75}, "calculated_static_permittivity_in_the_correction": 18.1, "charges": [{"charge": "+2", "starting_structures": "27, of which 2 went to another place or bonding", "film's_change": {"furthest_move": "O by 0.84 Å", "move_over_0.5_Å": "1 O", "bonds_broken": "1 In–O", "bonds_made": "3 In–O"}, "atoms_within_3.5_Å_xyz": "O -1.92 -0.70 0.48; Ti 2.12 -0.53 0.57; In 0.17 2.40 0.29; O 1.14 -0.47 2.16; In -0.98 -0.31 2.31; O -0.13 1.90 -1.89; O 2.13 1.63 0.50; O 2.37 -0.22 -1.42; O -0.02 -1.69 -2.20; In -1.95 -1.48 -1.41; In 0.67 0.19 -2.80; O -0.65 1.87 2.17; O 1.97 -2.37 0.15; O -2.02 2.77 0.14", "formation_energy_eV": {"r²SCAN": 3.61, "HSE06": 3.7, "DD-PBE0": 4.28, "HISS": 4.85, "HSE06, relaxed": 3.77}, "of_which_the_images'_correction_in_r²SCAN_eV": 0.31, "a_lower_form_one_hop_away": {"hop": "the vacancy moves", "barrier_in_r²SCAN_eV": 0.22, "formation_energy_eV": {"r²SCAN": 3.14, "HSE06": 3.29, "DD-PBE0": 3.86, "HISS": 4.42, "HSE06, relaxed": 3.32}}, "to_add_for_a_free_energy_eV": {"for its O, against 0.2 bar of O₂": {"100 °C": -0.38, "250 °C": -0.53}}}, {"charge": "+1", "starting_structures": "1, of which 1 gave electrons to the conduction band", "no_form": "r²SCAN found none here, and the hybrids weren't tried."}, {"charge": "0", "starting_structures": "57, of which 47 gave electrons to the conduction band and 10 went to another place or bonding", "no_form": "r²SCAN found none here, and the hybrids weren't tried."}], "level_(+2/0)_from_the_conduction_edge_eV": "None was found: in r²SCAN no starting structure held further electrons at the defect while that stayed at its site, so there it's a shallow donor.", "note_on_the_runs": "A run of rough relaxations has up to four, with the time of all and the steps of the longest.", "run_times": ["rough r²SCAN relaxations of a search, in our DFT code, 26 runs (154 to 155 atoms): 79 to 1,915 s each on 4 vCPUs (AMD EPYC, Intel Xeon).", "relaxations with a learned potential, and not DFT (154 atoms): 7 s on one shared H100.", "r²SCAN relaxation and single point, in our DFT code, 2 runs (154 to 155 atoms): 234 to 309 s each on 8 vCPUs (AMD EPYC, AMD EPYC 9755).", "single points in HSE06, DD-PBE0, HISS, with the search for lower states, in our DFT code, 2 runs (154 to 155 atoms): 40 to 41 s each on one H100.", "HSE06 relaxation and single point, in our DFT code, 2 runs (154 to 155 atoms): 22 to 23 s each on one H100.", "the molecule O₂ in each method, in our DFT code (2 atoms): 331 s on 8 vCPUs (AMD EPYC 9755).", "r²SCAN force constants by finite differences, in our DFT code (155 atoms): 160 s on 8 vCPUs (AMD EPYC).", "single points in r²SCAN, HSE06, DD-PBE0, HISS, with the search for lower states, in our DFT code (155 atoms): 114 s on one H100.", "single points in HSE06, with the search for lower states, in our DFT code (155 atoms): 37 s on one H100."]}